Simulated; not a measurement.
{"formula": "Ba2CePaSb4", "space_group": "P2/m", "property": "orbital make-up of the electronic states", "method": {"name": "r²SCAN+rVV10, with Löwdin's projections of the states", "program": "our DFT code", "known_error": "In our tests on 61 crystals, our DFT code and VASP agreed within 0.05 eV on a centre and 1 point on a share nine times in ten, but another choice of orbitals often changes a share by 10 to 60% of itself, and typically moves a centre by 0.1 eV, or by 0.3 for an early metal's d and 0.7 for a metal's p."}, "notes": ["Our DFT code projects the states on free atoms' orbitals, made orthogonal by Löwdin's method, and our own script averages over energy, so counts and shares are approximate.", "A shell's centre is the mean energy of the middle 80% of its filled states, over all its element's atoms, and its marks are the means around their 10% and 90% points. Its count includes its share of the bonds, so a formally empty shell has one too.", "Energies are from the valence-band top, and states are counted down to −12 eV, or −17 for Ba 5p, Ce 5d, Pa 6d, Sb 5s and Sb 5p. A shell may have gaps between its marks, so its centre is a mean and needn't be a level. Weight in a distant band can pull a mark far out, and the centre too.", "In reality the 5f states of Pa are much changed by spin–orbit coupling and by correlation, which are left out, so their figures are only a rough guide.", "The shares of the highest filled and the lowest empty state are means over any states that are degenerate with them. Those within 0.3 eV can differ, since a flatter band nearby can outweigh that state.", "The rest of the states lies in shells that aren't named, such as most elements' outer s, or in no orbital, as between the atoms. Most metals' empty p shells aren't projected on, so their neighbours' counts and shares take in part of that weight.", "The empty d shell of Ba is projected on for the shares, and not for the counts.", "The d shells of Ba, Ce and Pa are wide enough to take in part of the neighbours' states, so their weight in the filled states can be too high.", "These states are calculated without spin–orbit coupling, which would split Ba 5p, Ce 4f and Sb 5p, and could mix or swap the make-up of the band edges.", "The remaining notes are on the crystal's structure and ground state.", "Few compounds of Pa have been made, so a missing competing phase is likelier than usual.", "r²SCAN leaves the 4f electron of trivalent Ce at the Fermi level, which can make an insulator a metal. A partly filled 4f shell has several states in r²SCAN, and a calculation can end in one that is up to 0.1 eV per atom above the lowest.", "The ground state's two gaps alone don't show whether spin–orbit coupling has inverted the bands.", "r²SCAN+rVV10 can choose the wrong magnetic order, or give one to a crystal that really has none."], "caution": "The crystal's structure or ground state is in some doubt; see the notes after the results.", "values": {"filled_shells": {"Ba 5p": {"electrons_per_atom": 6.0, "centre_eV": -13.58, "lower_mark_eV": -13.9, "upper_mark_eV": -13.1}, "Ce 5d": {"electrons_per_atom": 1.9, "centre_eV": null, "lower_mark_eV": null, "upper_mark_eV": -1.0}, "Ce 4f": {"electrons_per_atom": 1.2, "centre_eV": -0.09, "lower_mark_eV": -1.0, "upper_mark_eV": 0.0}, "Pa 6d": {"electrons_per_atom": 2.9, "centre_eV": null, "lower_mark_eV": null, "upper_mark_eV": -1.4}, "Pa 5f": {"electrons_per_atom": 1.6, "centre_eV": -1.08, "lower_mark_eV": -2.1, "upper_mark_eV": -0.6}, "Sb 5s": {"electrons_per_atom": 1.6, "centre_eV": -8.52, "lower_mark_eV": -9.0, "upper_mark_eV": -7.8}, "Sb 5p": {"electrons_per_atom": 4.0, "centre_eV": -1.71, "lower_mark_eV": -2.9, "upper_mark_eV": -0.8}}, "shares_within_0.3_eV_of_the_valence_band_top_percent": {"Ce 4f": 96, "Pa 5f": 2, "Ba 5d": 1}, "shares_within_0.3_eV_of_the_conduction_band_bottom_percent": {"Pa 5f": 56, "Ba 5d": 20, "Pa 6d": 10, "Ce 5d": 8, "Sb 5p": 2, "Ce 4f": 1, "the rest": 2}, "shares_of_the_highest_filled_state_percent": {"Ce 4f": 98, "Pa 5f": 1, "Sb 5p": 1}, "shares_of_the_lowest_empty_state_percent": {"Ba 5d": 47, "Pa 6d": 33, "Ce 5d": 15, "Sb 5p": 2, "the rest": 3}}, "structure": {"cell": {"a": 8.028, "b": 4.65, "c": 8.313, "beta": 108.75}, "sites": [["Ba", "1a", 0, 0, 0], ["Ba", "1e", 0.5, 0.5, 0], ["Ce", "1f", 0, 0.5, 0.5], ["Pa", "1g", 0.5, 0, 0.5], ["Sb", "2m", 0.2527, 0, 0.7141], ["Sb", "2n", 0.2756, 0.5, 0.2906]], "relaxed_in": "r²SCAN+rVV10", "starting_structure": "a calculated one from the Alexandria database"}, "ground_state": {"method": "r²SCAN+rVV10", "program": "our DFT code", "energy_above_hull_meV_per_atom": 3, "magnetic_order": "antiferromagnetic", "kind_of_order_is_decided_in_this_method": false}, "notes_on_the_results": {"notes": ["Part of Ce 5d lies far down, among the s bands, which pull its lower mark down to −7.6 eV, and can pull its centre too, which comes out at −2.23 eV, so neither is given as a value.", "Part of Pa 6d lies far down, among the s bands, which pull its lower mark down to −8.6 eV, and can pull its centre too, which comes out at −2.82 eV, so neither is given as a value.", "The highest energy at which Ba 5p holds most of the states is −13.24 eV, and the next band begins 3.65 eV above that.", "The remaining notes are on the crystal's structure and ground state.", "The magnetic order is undecided, since the lowest states are too close to rank with confidence.", "In our tests on intermetallic compounds and pnictides of trivalent Ce, HSE06 closed so narrow a gap in about half, and widened it in most others. So the gap in r²SCAN+rVV10 can be too wide as well as too narrow, and the crystal may be a metal."]}, "run_times": {"this_property": ["Our DFT code, r²SCAN+rVV10 single point with density of states, 2 runs (16 atoms, 100 k-points, 336-point k-mesh for the density of states, spin-polarised): 3.5 to 5.5 min each on 16 vCPUs (Intel Xeon).", "Of these, the runs added for the analysis of the shells (methods run: r²SCAN+rVV10) used 88 vCPU-minutes.", "Of these, the runs added for the analysis of the band edges (methods run: r²SCAN+rVV10) used 57 vCPU-minutes.", "A calculation may also rest on runs that weren't added for it."]}}